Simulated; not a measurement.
{"formula": "Rb3UPu2S6", "space_group": "C2/m", "property": "effective masses", "method": {"name": "r²SCAN+rVV10 without spin–orbit coupling or phonons, as the bare bands' conductivity masses, averaged over each edge's carriers at 300 K", "program": "The DFT code and BoltzTraP2 26.3.1"}, "notes": ["A carrier's mass is the harmonic mean over directions.", "The distance to the next band is the least at one k-point, among the states within 0.1 eV of the edge.", "A density-of-states mass is that of one band with both spins which would hold as many carriers.", "The moments are held in their order, which a real crystal may have lost at 300 K. Another order, even of nearly the same energy, can halve or double a heavy mass.", "Values are capped at 50 mₑ. A heavier mass is only rough, and the interpolation's noise can make it far too light.", "In reality an actinide's 5f bands are much changed by spin–orbit coupling and by correlation, which are left out, so the figures for any edge that is made of them are only a rough guide.", "Coordinates of k are in the reciprocal axes of the conventional cell.", "The remaining notes are on the crystal's structure and ground state.", "A partly filled 5f shell has several states in r²SCAN, and a calculation can end in one that is up to 0.1 eV per atom above the lowest, with another gap and another ranking of the magnetic orders.", "The ground state's moments on uranium and plutonium are the spins alone, without the orbital moments that spin–orbit coupling brings. The real moments on uranium and plutonium, and their order, may be quite different, or they may vanish.", "r²SCAN puts the filled 5f levels of uranium and plutonium too high and the empty ones too low, so the real gap may be much wider than r²SCAN's.", "r²SCAN+rVV10 can choose the wrong magnetic order, or give one to a crystal that really has none."], "caution": "Some of these results are doubtful; see the notes after them.", "values": {"electron_mass_mₑ": 6.5, "electron_masses_by_direction_mₑ": {"along a": 3.2, "along b": 7.0, "normal to the ab plane": "over 50"}, "electron_density_of_states_mass_mₑ": 5.2, "effective_density_of_conduction_states_at_300_K_per_cm3": 3e+20, "conduction_bottom_at": "Γ", "distance_to_the_next_conduction_band_of_its_spin_eV": 0.05, "distance_to_the_conduction_bottom_of_the_other_spin_eV": 0.73, "hole_mass_mₑ": 4.5, "hole_masses_by_direction_mₑ": {"along a": 2.7, "along b": 3.4, "normal to the ab plane": "over 50"}, "hole_density_of_states_mass_mₑ": 7.2, "effective_density_of_valence_states_at_300_K_per_cm3": 4.8e+20, "valence_top_at": "zone-boundary point k = (0.5, 0.5, −0.5)", "distance_to_the_next_valence_band_of_its_spin_eV": 0.0, "distance_to_the_valence_top_of_the_other_spin_eV": 2.5}, "structure": {"cell": {"a": 7.209, "b": 12.461, "c": 7.969, "beta": 107.7}, "sites": [["Rb", "2a", 0, 0, 0], ["Rb", "4g", 0, 0.3327, 0], ["U", "2d", 0, 0.5, 0.5], ["Pu", "4h", 0, 0.1665, 0.5], ["S", "4i", 0.2339, 0, 0.6958], ["S", "8j", 0.2302, 0.3351, 0.6965]], "relaxed_in": "r²SCAN+rVV10", "starting_structure": "a calculated one from the Alexandria database"}, "ground_state": {"method": "r²SCAN+rVV10", "program": "dft", "energy_above_hull_meV_per_atom": 0, "magnetic_order": "ferromagnetic", "kind_of_order_is_decided_in_this_method": false}, "notes_on_the_results": {"notes": ["Electrons, whose edge lies at Γ: 3.18 mₑ along a, 7.00 along b and 230 normal to the ab plane, with a harmonic mean of 6.50. Their density-of-states mass, that of one band with both spins which would hold as many carriers as all their valleys do, is 5.24 mₑ. At the edge's own wavevector, the next band of its spin lies 0.11 eV higher. Among the states within 0.1 eV of the edge, that vertical distance falls to about 0.05 eV. The other spin's edge lies about 0.73 eV higher.", "Holes, whose edge lies at the zone-boundary point k = (0.5, 0.5, −0.5): 2.71 mₑ along a, 3.37 along b and 110 normal to the ab plane, with a harmonic mean of 4.45. Their density-of-states mass, that of one band with both spins which would hold as many carriers as all their valleys do, is 7.15 mₑ. At the edge's own wavevector, the next band of its spin lies 0.15 eV lower. Among the states within 0.1 eV of the edge, that vertical distance falls to zero. The other spin's edge lies about 2.50 eV lower.", "HSE06 puts the conduction bottom at zone-boundary point k = (0.5, 0.5, −0.5), so the electrons' masses may differ from these.", "HSE06 puts the valence top at Γ, so the holes' masses may differ from these.", "The gap of these bands, 0.14 eV, is well under HSE06's, 0.76, so their edges may be other states than the real ones, or have other shapes.", "The remaining notes are on the crystal's structure and ground state.", "The magnetic order is undecided, since the states that were compared may fill their orbitals differently."], "on_the_method": {"known_error": "We have no test on magnets or on bands as narrow as its electrons' and holes', whose masses depend strongly on the functional, and whose real carriers often hop as small polarons."}}, "run_times": {"this_property": ["r²SCAN+rVV10 single point with band energies, 5 runs (12 atoms, 180 k-points, spin-polarised): from 13 min (bands at 320 k-points) to 19 min (bands at 53 k-points) on 16 vCPUs (Intel Xeon), summing to 74 min.", "BoltzTraP2, band interpolation and Boltzmann transport (12 atoms, 9 bands, 563 irreducible k-points): 7 s on 4 vCPUs (AMD EPYC).", "Together these used 20 vCPU-hours."]}}